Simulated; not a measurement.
{"conductor": "CoSi2 (fluorite)", "space_group": "Fm-3m (225)", "shape": "a free-standing (100) film with both faces ending in Si", "atoms_in_the_bare_cut's_repeat": "Co4Si10", "cover_on_the_upper_face": "Cl", "nominal_thickness_nm_at_r²SCAN's_lattice": 1.24, "series": ["The (100) films of CoSi2 (fluorite) with both faces ending in Si, with Cl on the upper face", "Covers on the 1.24 nm (100) film of CoSi2 (fluorite) with both faces ending in Si"], "about": "The ballistic conductance counts the channels that are open along the current, with the atoms at rest. It's the most that this perfect periodic structure could pass, with ideal contacts, and isn't a resistivity: a real line conducts far less once it's longer than a mean free path, and roughness can scatter its surface's states most.", "method": "Plane-wave PAW DFT in VASP, in r²SCAN, PBEsol and RPBE, at 450 eV, with the datasets Si, Cl and Co, about 13 Å of vacuum and no dipole correction. The structure is r²SCAN's, and in PBEsol and RPBE it's scaled evenly to that method's own bulk volume, without being relaxed again. The self-consistent run, which gives the work function, has a Gaussian smearing of 0.06 eV, and k-points that span 60 Å or more. In its fixed potential we took the bands and their slopes at 1168 k-points in r²SCAN, on a mesh that is 3 times as fine near the Fermi level. Our own script then continued each level linearly across its cell of that mesh, found the chemical potential at 300 K, and averaged the number of open channels over the electrons' energies. The bulk's values are calculated likewise, along the same direction. The nominal thickness is that of a layer that holds the conductor's atoms at the bulk's mean volume for an atom. The adsorption energy is over the bare film and half of a molecule of Cl2, at 0 K and with no zero-point energy, so a negative one binds. 1 fΩ m² is 10⁻¹⁵ Ω m², and one quantum is 77.5 µS.", "structure_found_by": "It's a flat cut through the crystal. It keeps r²SCAN's bulk lattice along its plane, in the shortest repeat. PBEsol relaxed all its atoms, both as cut and from a shaken start with no symmetry. The shaken one ended no lower, to within 6 meV, so r²SCAN then relaxed the other. Longer repeats and other packings weren't searched, so it needn't be the lowest form, and a real film might reconstruct or break up. One Cl atom in each repeat was then set on the upper face at 6 places in turn, and the whole film was shaken and relaxed in PBEsol. Those ended up to 0.00 eV apart, and r²SCAN relaxed the lowest, in any symmetry that it nearly had and that cost it no energy. Other coverages, other orders and starts beneath the face weren't tried. The cover has one atom in each repeat of the bare film, or 7.1 per nm². It's perfectly ordered, so it changes the bands but scatters nothing. Its atoms lie 3.8 Å apart, in rows that are 3.8 Å apart and run at 0° to [011] and 45° to [001]. r²SCAN's relaxation has 0.1 eV of smearing, and k-points that span 40 Å or more. With those it also tried a start with parallel moments and one with mixed signs. No moment of 0.1 μB stayed that lowers the cell by 3 meV, so the final runs start with no spin.", "tests": "Our sums gave free electrons' exact conductance within 1% in one, two and three dimensions, but they can miscount at a node or a small gap, usually upwards, unless the mesh there is very fine. Several metals' bulk conductances are within about 1% of those that a second code, our DFT code, gave by another method, and CoSi's and CuAl2's within 3%. A finer mesh moved most tested bulks' by at most about 1%. In seven films, of Cu, Ru, Mo, NiAl, MoP, CoSi and NbAs, a cutoff of 600 eV, 5 Å more vacuum, denser k-points or a finer mesh for the bands moved r²SCAN's conductance by at most 1.1%, its excess energy by 0.4% and its work function by 0.03 eV (0.7%). ", "lab_check": "The conductance hasn't been checked against measurements. The work functions missed our check, on 24 clean faces of ten elements, in films of 1.5 nm or more, against Derry, Kern and Worth's recommended values (as arXiv:1902.07811 quotes them). On average r²SCAN's were 0.28 eV (5.9%) off, PBEsol's 0.20 eV (4.2%) and RPBE's 0.41 eV (8.7%), mostly too low, where our mark was 5%. Their changes between faces were 38 to 43% off, against a mark of 35%, though about 89% had the right sign.", "results": {"r²SCAN": {"ballistic_conductance_along": {"[011]": {"in_quanta_of_2e2_over_h_per_nm_of_width": 12.7, "per_area_of_the_cross_section_per_fOhm_m2": 0.792, "the_bulk's_per_fOhm_m2": 0.799, "over_the_bulk's": 0.992, "over_the_bare_film's": 0.966, "quanta_with_the_chemical_potential_shifted_by_eV": {"-0.2": 12.7, "-0.1": 12.3, "+0.1": 12.0, "+0.2": 10.8}, "conductivity_over_the_bulk's_if_all_states_had_one_lifetime": 0.802}, "[001]": {"in_quanta_of_2e2_over_h_per_nm_of_width": 12.6, "per_area_of_the_cross_section_per_fOhm_m2": 0.786, "the_bulk's_per_fOhm_m2": 0.793, "over_the_bulk's": 0.992, "over_the_bare_film's": 0.854, "quanta_with_the_chemical_potential_shifted_by_eV": {"-0.2": 12.8, "-0.1": 12.5, "+0.1": 11.9, "+0.2": 10.9}, "conductivity_over_the_bulk's_if_all_states_had_one_lifetime": 0.756}}, "density_of_states_at_the_chemical_potential_per_eV_and_atom_of_the_conductor": 0.378, "the_bulk's_density_of_states": 0.32, "mean_of_the_two_faces'_work_functions_eV": 5.16, "adsorption_energy_eV_per_atom": -2.23}, "PBEsol": {"lengths_scaled_by": 0.9999, "ballistic_conductance_along": {"[011]": {"in_quanta_of_2e2_over_h_per_nm_of_width": 12.8, "per_area_of_the_cross_section_per_fOhm_m2": 0.798, "the_bulk's_per_fOhm_m2": 0.804, "over_the_bulk's": 0.992, "over_the_bare_film's": 0.953, "quanta_with_the_chemical_potential_shifted_by_eV": {"-0.2": 12.8, "-0.1": 12.5, "+0.1": 11.9, "+0.2": 10.8}, "conductivity_over_the_bulk's_if_all_states_had_one_lifetime": 0.79}, "[001]": {"in_quanta_of_2e2_over_h_per_nm_of_width": 12.6, "per_area_of_the_cross_section_per_fOhm_m2": 0.788, "the_bulk's_per_fOhm_m2": 0.806, "over_the_bulk's": 0.979, "over_the_bare_film's": 0.846, "quanta_with_the_chemical_potential_shifted_by_eV": {"-0.2": 13.0, "-0.1": 12.7, "+0.1": 11.7, "+0.2": 10.7}, "conductivity_over_the_bulk's_if_all_states_had_one_lifetime": 0.743}}, "density_of_states_at_the_chemical_potential_per_eV_and_atom_of_the_conductor": 0.4, "the_bulk's_density_of_states": 0.337, "mean_of_the_two_faces'_work_functions_eV": 5.09, "adsorption_energy_eV_per_atom": -2.07}, "RPBE": {"lengths_scaled_by": 1.0134, "ballistic_conductance_along": {"[011]": {"in_quanta_of_2e2_over_h_per_nm_of_width": 12.4, "per_area_of_the_cross_section_per_fOhm_m2": 0.767, "the_bulk's_per_fOhm_m2": 0.783, "over_the_bulk's": 0.98, "over_the_bare_film's": 0.916, "quanta_with_the_chemical_potential_shifted_by_eV": {"-0.2": 12.7, "-0.1": 12.5, "+0.1": 11.3, "+0.2": 10.6}, "conductivity_over_the_bulk's_if_all_states_had_one_lifetime": 0.783}, "[001]": {"in_quanta_of_2e2_over_h_per_nm_of_width": 12.3, "per_area_of_the_cross_section_per_fOhm_m2": 0.759, "the_bulk's_per_fOhm_m2": 0.787, "over_the_bulk's": 0.964, "over_the_bare_film's": 0.821, "quanta_with_the_chemical_potential_shifted_by_eV": {"-0.2": 12.9, "-0.1": 12.6, "+0.1": 11.2, "+0.2": 10.5}, "conductivity_over_the_bulk's_if_all_states_had_one_lifetime": 0.736}}, "density_of_states_at_the_chemical_potential_per_eV_and_atom_of_the_conductor": 0.427, "the_bulk's_density_of_states": 0.354, "mean_of_the_two_faces'_work_functions_eV": 5.05, "adsorption_energy_eV_per_atom": -1.83}}, "agreement_on_the_conductance_per_area": {"[011]": {"range_across_methods_as_percent_of_their_mean": 4, "it_is": "within 3% of the bulk's in at least one method"}, "[001]": {"range_across_methods_as_percent_of_their_mean": 4, "it_is": "within 3% of the bulk's in at least one method"}}, "inside_the_film": {"about": "In r²SCAN. The shares of the conductance along [011] weigh each state by its projections on the atoms' spheres, which favour d orbitals.", "layers": 9, "spacings_of_the_top_layers_in_the_bulk_and_here_A": [[1.328, 1.245], [1.328, 1.388], [1.328, 1.316]], "the_cover": {"atoms_per_nm2": 7.1, "height_over_the_conductor's_highest_atom_A": 2.04, "bonds_within_1.25_times_its_shortest_A": {"Si": [2.09]}, "percent_of_the_conductance": 1.5}, "percent_of_the_conductance_by_layer_from_the_top": [["Si2", 8.2], ["Co", 18.5], ["Si2", 4.1], ["Co", 13.4], ["Si2", 4.0], ["Co", 14.9], ["Si2", 3.9], ["Co", 20.9], ["Si2", 10.6]]}, "structure_in_r²SCAN": {"repeat_A": [[3.757, 0.0, 0.0], [0.0, 3.757, 0.0]], "currents'_directions": {"[011]": [1.0, 0.0, 0.0], "[001]": [0.707, 0.707, 0.0]}, "atoms_A": [["Si", 3.789, 1.827, 7.48], ["Si", 1.915, -0.052, 7.475], ["Co", 1.911, 1.827, 8.773], ["Si", 1.914, -0.052, 10.106], ["Si", 3.79, 1.827, 10.108], ["Co", 3.794, -0.052, 11.424], ["Si", 3.791, 1.827, 12.771], ["Si", 1.916, -0.052, 12.765], ["Co", 1.915, 1.827, 14.103], ["Si", 1.911, -0.052, 15.417], ["Si", 3.802, 1.827, 15.421], ["Co", 3.795, -0.052, 16.807], ["Si", 3.445, 1.827, 18.173], ["Si", 1.884, -0.052, 17.931], ["Cl", 0.145, 1.827, 20.212]]}, "run_times": ["r²SCAN relaxation of a bulk crystal, in VASP, 4 runs (2 to 3 atoms): 14 to 49 s each on 16 vCPUs (AMD EPYC, Intel Xeon).", "r²SCAN bands of a bulk crystal, in VASP (3 atoms): 301 s on 32 vCPUs (AMD EPYC).", "PBEsol relaxation of a bulk crystal, in VASP, 4 runs (2 to 3 atoms): 5 to 26 s each on 16 vCPUs (AMD EPYC, Intel Xeon).", "PBEsol bands of a bulk crystal, in VASP (3 atoms): 138 s on 32 vCPUs (AMD EPYC).", "RPBE relaxation of a bulk crystal, in VASP, 4 runs (2 to 3 atoms): 9 to 20 s each on 16 vCPUs (AMD EPYC, Intel Xeon).", "RPBE bands of a bulk crystal, in VASP (3 atoms): 169 s on 32 vCPUs (AMD EPYC).", "PBEsol relaxation of a film, in VASP, 9 runs (14 to 15 atoms): 60 to 1,915 s each on 16 vCPUs (AMD EPYC, Intel Xeon).", "r²SCAN relaxation of a film, in VASP, 2 runs (14 to 15 atoms): 387 to 802 s each on 16 vCPUs (AMD EPYC).", "r²SCAN single point of a film, in VASP, 5 runs (14 to 15 atoms): 196 to 977 s each on 16 vCPUs (AMD EPYC, Intel Xeon).", "r²SCAN bands of a film, in VASP, 2 runs (14 to 15 atoms): 3,536 to 5,389 s each on 16 vCPUs (AMD EPYC, Intel Xeon).", "r²SCAN single point of a bulk crystal, in VASP, 2 runs (2 to 3 atoms): 27 to 85 s each on 16 vCPUs (AMD EPYC).", "PBEsol bands of a film, in VASP, 2 runs (14 to 15 atoms): 1,245 to 2,912 s each on 16 vCPUs (Intel Xeon).", "PBEsol single point of a bulk crystal, in VASP, 2 runs (2 to 3 atoms): 9 to 26 s each on 16 vCPUs (AMD EPYC, Intel Xeon).", "RPBE bands of a film, in VASP, 2 runs (14 to 15 atoms): 1,308 to 3,572 s each on 16 vCPUs (Intel Xeon).", "RPBE single point of a bulk crystal, in VASP, 2 runs (2 to 3 atoms): 9 to 27 s each on 16 vCPUs (AMD EPYC).", "PBEsol relaxation of a film, in VASP, which ended unfinished (15 atoms): 1,946 s on 16 vCPUs (Intel Xeon).", "r²SCAN relaxation of a molecule, in VASP, 2 runs (2 atoms): 20 to 36 s each on 16 vCPUs (Intel Xeon).", "r²SCAN single point of a molecule, in VASP (2 atoms): 18 s on 16 vCPUs (AMD EPYC).", "PBEsol single point of a film, in VASP (14 atoms): 170 s on 16 vCPUs (AMD EPYC).", "PBEsol relaxation of a molecule, in VASP, 2 runs (2 atoms): 10 to 11 s each on 16 vCPUs (Intel Xeon).", "PBEsol single point of a molecule, in VASP (2 atoms): 6 s on 16 vCPUs (Intel Xeon).", "RPBE single point of a film, in VASP (14 atoms): 103 s on 16 vCPUs (Intel Xeon).", "RPBE relaxation of a molecule, in VASP, 2 runs (2 atoms): 8 to 14 s each on 16 vCPUs (AMD EPYC).", "RPBE single point of a molecule, in VASP (2 atoms): 9 s on 16 vCPUs (AMD EPYC)."]}